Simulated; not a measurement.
{"material": "amorphous SiO₂/largely crystalline HfO₂ with an oxide layer of Nb, at 3.6×10¹⁴ cations/cm²", "family": "thinner and thicker dipole layers between amorphous silica and largely crystalline hafnia", "design": {"dopant": "Nb", "codopant": null, "share": 50, "cations": 4}, "added_cations_1e14_per_cm2": {"Nb": 3.63}, "method": "Learned potentials made this structure. NEP89 quenched the two films, and PET-MAD relaxed them, and then, with every mass set to 25 u, melted the middle of the stack at 5000 K, held it at 3200 K for 4.5 ps, cooled it to 1400 K in 9 ps and then to 100 K, and relaxed it. r²SCAN at 500 eV (PAW, Γ point, dipole correction) then relaxed it for up to 12 steps, towards 0.12 eV/Å. Atoms tagged 0 stayed where the potentials put them, and those tagged 2 moved as one body. The undoped stacks' and crystalline oxides' values were calculated beforehand in the DFT code, with the same PAW files. A threshold shift is the vacuum step of a blank, which is the same stack with a layer of HfO₂, less this stack's. The blank's layer has as many cations as this one. What HSE06 adds to the blank is taken from a blank with eight. No cell was tested for whether bonds still join the silica to the hafnia.", "check_against_measurements": "At this dose the method failed its check. With La, Al and Y, mean shifts from the blank were 0.165 V off, where predicting no shift gives 0.166, though the three came out in the measured order. From the stack with no layer, which wasn't the check's zero, they were 0.05 V off. The measured values were interpolated or scaled from other doses, and the other elements and quantities are unchecked at this one. No measured shift was compared for Nb.", "limits": "There is no silicon channel, gate metal or fixed charge, and the layer was put at the interface by hand. The potentials have no explicit long-range electrostatics. PET-MAD's energies favour large dipoles more than r²SCAN's do, so it probably exaggerates differences between layers. The slab's free faces can set its gap. The melt's height is fixed by an assumed volume for each oxide, which the added thickness mostly repeats.", "note": "This is one small glass. Its step scatters from glass to glass by 0.6 to 1.2 V, depending on the layer, so only the mean of many is a prediction. A state's shares are as the DFT code divides it among the atoms, and another division would give other shares.", "zero_of_the_shifts": "The blank only adds HfO₂ to HfO₂, which should shift nothing, yet its vacuum step lies 0.21 ± 0.05 V from that of the stack with no layer, for an unknown cause. So the zero of these shifts is unsure by about that much, and those from the blank were mostly more negative than the measured ones.", "threshold_shift_of_all_cells_V": {"mean": -0.245, "standard_error": 0.067, "cells": 128, "mean_from_the_stack_with_no_layer": -0.032}, "r2SCAN": {"vacuum_step_hafnia_less_silica_eV": -1.688, "slab_gap_eV": 3.803, "highest_filled_state_shares": {"O": 0.95, "Si": 0.01, "Hf": 0.03, "Nb": 0.01}, "lowest_empty_state_shares": {"O": 0.34, "Si": 0.02, "Hf": 0.02, "Nb": 0.62}, "threshold_shift_V": 0.157, "largest_force_left_eV_per_angstrom": 0.097, "dopants": {"Nb": {"effective_coordination_number": 4.38, "oxygen_bond_angstrom": 1.895, "share_of_its_oxygens_on_Si": 0.56, "share_of_its_oxygens_on_Hf": 0.5}}, "Si_O_Si_bridges": 42, "oxygens_on_one_Si": 12, "O_O_bonds": 0}, "structure_from_the_learned_potentials": {"cell_angstrom": [10.5, 10.5, 28.0], "elements": "O O O O O O Si O Si Si Si O O O O O Si Si Si O O O O O O Si Si Si O O O Si O O O O Si O O O O Si O O O O Si Si O O Si Si O O Si O O O O O Si Si Si Si O O O Si O O O Si O O Hf O O Hf Hf Hf O O O Hf O O O O Hf O O O Hf O O Hf O O O O Hf O Hf O O Hf O O O O O O Hf Hf Hf O Hf Hf O O O Hf Hf O Hf O O O Hf O Hf O O O O O O O O Hf Hf O O Hf O O O O O O O Nb Nb Nb O O O Nb", "tags": "01000110010010111010110110011101111010000110111101110000110000011010101022221112112112212212212122211122122221112211111112221112121121212122221111111111111111", "positions_angstrom": [[2.609, 7.785, 8.147], [6.211, 2.022, 11.634], [5.663, 5.964, 8.364], [4.306, 8.141, 6.199], [8.296, 1.01, 6.036], [7.678, 7.852, 12.492], [9.826, 10.416, 12.143], [8.242, 5.737, 7.359], [5.286, 4.387, 8.298], [9.359, 4.699, 11.608], [10.488, 8.053, 6.313], [6.395, 3.799, 7.289], [1.727, 7.186, 12.892], [2.153, 3.563, 5.579], [5.448, 3.748, 9.759], [1.453, 9.914, 9.028], [2.569, 4.284, 11.372], [8.825, 5.439, 5.873], [1.291, 8.298, 8.925], [3.838, 4.085, 7.636], [4.527, 1.262, 9.811], [10.098, 6.144, 11.962], [0.274, 1.742, 5.869], [8.25, 0.299, 12.406], [4.619, 8.614, 13.965], [6.728, 1.001, 6.366], [0.624, 3.317, 6.113], [4.274, 9.749, 12.795], [7.52, 7.006, 9.763], [9.915, 0.016, 10.54], [6.477, 1.127, 7.994], [5.623, 0.316, 9.08], [9.545, 3.493, 12.661], [6.701, 10.346, 10.206], [2.146, 2.411, 14.349], [6.797, 8.0, 7.383], [0.595, 3.544, 9.291], [1.538, 8.068, 5.795], [9.853, 0.628, 8.063], [2.889, 5.972, 6.124], [6.051, 10.086, 5.942], [0.467, 7.516, 11.894], [0.878, 1.986, 9.639], [4.785, 4.361, 5.219], [3.511, 0.641, 12.946], [1.881, 4.267, 9.916], [3.571, 1.727, 14.174], [0.314, 0.519, 9.331], [9.567, 6.902, 5.575], [9.81, 4.164, 10.098], [6.849, 0.517, 11.673], [7.214, 6.715, 11.371], [9.976, 4.324, 5.543], [4.895, 9.647, 8.264], [7.15, 6.618, 8.176], [6.222, 2.207, 5.382], [4.705, 2.908, 14.079], [1.024, 7.691, 10.387], [7.487, 4.775, 5.11], [0.604, 3.731, 7.668], [3.409, 4.463, 6.102], [5.507, 8.925, 6.945], [6.265, 3.812, 5.668], [4.952, 2.551, 10.715], [3.628, 8.773, 11.699], [0.049, 7.833, 7.965], [0.188, 0.991, 12.942], [2.859, 7.511, 6.564], [7.807, 5.214, 11.593], [9.984, 9.557, 5.964], [5.871, 10.114, 12.629], [9.77, 0.587, 6.457], [8.86, 3.548, 20.876], [1.867, 8.799, 20.883], [7.11, 10.213, 21.361], [3.61, 1.153, 22.89], [0.286, 7.513, 18.632], [3.613, 0.502, 17.33], [1.767, 3.654, 18.64], [5.362, 2.3, 22.464], [6.605, 7.078, 15.181], [3.633, 5.984, 14.062], [3.615, 8.844, 22.841], [0.305, 0.853, 17.316], [0.074, 4.811, 19.242], [1.863, 6.077, 21.073], [7.113, 6.404, 22.885], [1.653, 4.892, 17.152], [7.111, 4.963, 21.36], [1.862, 3.549, 20.879], [10.298, 1.734, 15.588], [5.365, 3.546, 20.877], [3.611, 10.212, 21.365], [7.142, 9.701, 19.114], [8.861, 8.797, 20.879], [7.21, 6.024, 16.776], [0.113, 6.403, 22.888], [5.36, 0.826, 21.076], [7.112, 1.154, 22.886], [5.721, 4.373, 16.908], [0.009, 6.056, 17.237], [7.015, 1.862, 15.72], [8.861, 2.3, 22.461], [3.613, 3.595, 22.835], [6.194, 6.949, 18.146], [1.864, 7.548, 22.465], [1.862, 0.827, 21.075], [0.111, 1.155, 22.888], [3.614, 6.402, 22.886], [1.805, 9.894, 17.153], [8.679, 7.371, 17.285], [3.667, 4.275, 19.175], [0.112, 10.214, 21.364], [3.612, 4.963, 21.359], [9.015, 8.821, 18.677], [10.436, 2.343, 18.57], [5.488, 3.484, 18.764], [1.613, 5.718, 14.37], [7.105, 4.656, 19.275], [7.263, 9.738, 15.204], [2.208, 1.941, 17.638], [5.363, 7.549, 22.461], [1.862, 2.3, 22.463], [0.111, 8.845, 22.839], [5.193, 8.458, 18.782], [3.564, 10.05, 19.248], [5.086, 1.745, 17.909], [8.862, 0.824, 21.073], [1.91, 8.672, 18.798], [5.36, 8.797, 20.876], [6.97, 0.505, 17.238], [5.319, 9.726, 17.222], [5.363, 6.075, 21.071], [7.465, 2.145, 18.428], [7.109, 8.846, 22.836], [3.671, 3.09, 11.523], [7.112, 3.597, 22.837], [3.454, 7.517, 18.578], [0.109, 3.596, 22.834], [0.112, 4.964, 21.361], [8.862, 7.549, 22.464], [8.863, 6.076, 21.074], [0.148, 10.035, 19.22], [8.829, 3.556, 18.779], [8.854, 4.778, 17.154], [5.633, 6.702, 11.842], [1.623, 4.322, 12.664], [0.715, 6.923, 15.618], [7.272, 4.618, 14.805], [3.335, 5.716, 11.222], [10.249, 8.861, 12.453], [3.868, 6.948, 12.478], [6.118, 3.386, 15.286], [6.656, 8.518, 14.08], [8.953, 10.358, 17.324], [3.961, 0.823, 15.432], [0.248, 4.354, 14.89], [0.289, 2.685, 14.016]]}, "structure_after_r2SCAN": {"cell_angstrom": [10.5, 10.5, 28.0], "elements": "O O O O O O Si O Si Si Si O O O O O Si Si Si O O O O O O Si Si Si O O O Si O O O O Si O O O O Si O O O O Si Si O O Si Si O O Si O O O O O Si Si Si Si O O O Si O O O Si O O Hf O O Hf Hf Hf O O O Hf O O O O Hf O O O Hf O O Hf O O O O Hf O Hf O O Hf O O O O O O Hf Hf Hf O Hf Hf O O O Hf Hf O Hf O O O Hf O Hf O O O O O O O O Hf Hf O O Hf O O O O O O O Nb Nb Nb O O O Nb", "tags": "01000110010010111010110110011101111010000110111101110000110000011010101022221112112112212212212122211122122221112211111112221112121121212122221111111111111111", "positions_angstrom": [[2.609, 7.785, 8.147], [6.32, 1.971, 11.59], [5.663, 5.964, 8.364], [4.306, 8.141, 6.199], [8.296, 1.01, 6.036], [7.853, 7.824, 12.367], [9.904, 10.319, 12.108], [8.242, 5.737, 7.359], [5.286, 4.387, 8.298], [9.419, 4.677, 11.551], [10.488, 8.053, 6.313], [6.395, 3.799, 7.289], [1.852, 7.026, 12.882], [2.153, 3.563, 5.579], [5.49, 3.716, 9.743], [1.472, 9.905, 8.998], [2.652, 4.212, 11.326], [8.825, 5.439, 5.873], [1.298, 8.288, 8.928], [3.838, 4.085, 7.636], [4.59, 1.199, 9.834], [10.172, 6.095, 11.928], [0.274, 1.742, 5.869], [8.323, 0.212, 12.381], [4.657, 8.542, 13.862], [6.728, 1.001, 6.366], [0.624, 3.317, 6.113], [4.313, 9.667, 12.681], [7.575, 6.995, 9.726], [9.943, -0.114, 10.504], [6.477, 1.127, 7.994], [5.672, 0.277, 9.075], [9.619, 3.435, 12.565], [6.796, 10.294, 10.15], [2.256, 2.339, 14.277], [6.797, 8.0, 7.383], [0.618, 3.518, 9.278], [1.538, 8.068, 5.795], [9.853, 0.628, 8.063], [2.889, 5.972, 6.124], [6.051, 10.086, 5.942], [0.583, 7.436, 11.915], [0.851, 1.959, 9.66], [4.785, 4.361, 5.219], [3.53, 0.563, 12.748], [1.92, 4.218, 9.898], [3.661, 1.653, 13.967], [0.32, 0.487, 9.32], [9.567, 6.902, 5.575], [9.836, 4.173, 10.037], [6.937, 0.449, 11.622], [7.302, 6.678, 11.311], [9.976, 4.324, 5.543], [4.895, 9.647, 8.264], [7.15, 6.618, 8.176], [6.222, 2.207, 5.382], [4.788, 2.833, 13.825], [1.093, 7.664, 10.393], [7.487, 4.775, 5.11], [0.604, 3.731, 7.668], [3.409, 4.463, 6.102], [5.507, 8.925, 6.945], [6.265, 3.812, 5.668], [5.032, 2.501, 10.694], [3.676, 8.67, 11.602], [0.049, 7.833, 7.965], [0.279, 0.946, 12.825], [2.859, 7.511, 6.564], [7.864, 5.174, 11.542], [9.984, 9.557, 5.964], [5.917, 10.039, 12.53], [9.77, 0.587, 6.457], [9.075, 3.168, 20.488], [2.082, 8.419, 20.495], [7.326, 9.833, 20.974], [3.826, 0.773, 22.502], [0.442, 7.18, 18.344], [3.812, 0.175, 16.983], [2.013, 3.362, 18.224], [5.577, 1.92, 22.076], [6.695, 6.888, 14.911], [3.839, 5.88, 14.007], [3.831, 8.464, 22.454], [0.503, 0.552, 17.002], [0.308, 4.494, 18.818], [2.079, 5.697, 20.686], [7.328, 6.024, 22.498], [1.922, 4.621, 16.708], [7.327, 4.582, 20.972], [2.078, 3.169, 20.491], [10.401, 1.637, 15.411], [5.58, 3.166, 20.489], [3.827, 9.832, 20.977], [7.334, 9.361, 18.725], [9.077, 8.417, 20.492], [7.385, 5.721, 16.402], [0.329, 6.023, 22.5], [5.576, 0.445, 20.688], [7.328, 0.774, 22.498], [5.913, 4.041, 16.564], [0.139, 5.714, 16.956], [7.186, 1.611, 15.378], [9.076, 1.92, 22.073], [3.829, 3.215, 22.448], [6.394, 6.597, 17.82], [2.08, 7.168, 22.078], [2.078, 0.447, 20.687], [0.327, 0.775, 22.5], [3.829, 6.022, 22.498], [2.006, 9.599, 16.776], [8.876, 7.036, 16.907], [3.888, 3.939, 18.796], [0.328, 9.834, 20.976], [3.828, 4.582, 20.972], [9.215, 8.499, 18.295], [10.684, 2.016, 18.283], [5.717, 3.122, 18.401], [1.865, 5.5, 14.44], [7.319, 4.291, 18.917], [7.441, 9.532, 14.994], [2.431, 1.639, 17.289], [5.578, 7.169, 22.074], [2.078, 1.92, 22.076], [0.327, 8.465, 22.451], [5.375, 8.112, 18.39], [3.751, 9.682, 18.874], [5.309, 1.349, 17.648], [9.077, 0.444, 20.686], [2.095, 8.32, 18.388], [5.576, 8.417, 20.489], [7.152, 0.17, 16.857], [5.483, 9.376, 16.829], [5.578, 5.694, 20.683], [7.689, 1.808, 18.045], [7.325, 8.466, 22.448], [3.716, 2.992, 11.47], [7.328, 3.217, 22.45], [3.637, 7.174, 18.158], [0.325, 3.216, 22.447], [0.327, 4.584, 20.973], [9.078, 7.169, 22.077], [9.078, 5.696, 20.686], [0.361, 9.704, 18.839], [9.034, 3.189, 18.404], [8.99, 4.446, 16.831], [5.75, 6.737, 11.852], [1.714, 4.232, 12.63], [0.976, 6.815, 15.534], [7.447, 4.435, 14.488], [3.491, 5.598, 11.171], [10.395, 8.801, 12.491], [3.935, 6.868, 12.435], [6.319, 3.142, 14.921], [6.715, 8.365, 13.871], [9.168, 10.046, 16.972], [4.207, 0.71, 15.144], [0.269, 4.301, 14.804], [0.386, 2.64, 13.873]]}, "run_times": ["melt and quench of 2 cells with the learned potential PET-MAD, 64 runs (158 atoms): 1,985 to 5,702 s each on 4 vCPUs (AMD EPYC, Intel Xeon).", "r²SCAN relaxation, 128 runs (158 atoms): 85 to 743 s each on 16 vCPUs (AMD EPYC, Intel Xeon).", "HSE06 single point, 4 runs (158 atoms): 402 to 542 s each on 16 vCPUs (AMD EPYC)."]}